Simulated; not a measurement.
{"formula": "Cs3La3PuO8", "space_group": "R-3m", "property": "band gap", "method": {"name": "HSE06, without phonons or spin–orbit coupling", "program": "dft", "known_error": "We have no test on such magnets, and in our tests on four magnetic dioxides of actinides HSE06 missed the measured gap by 0.3 eV on average."}, "notes": ["The least direct gap is taken within one spin.", "Spin–orbit coupling, which is left out, splits a partly filled f shell, and may change this gap markedly.", "Coordinates of k are in the reciprocal axes of the conventional cell.", "The remaining notes are on the crystal's structure and ground state.", "A partly filled 5f shell has several states in r²SCAN, and a calculation can end in one that is up to 0.1 eV per atom above the lowest, with another gap and another ranking of the magnetic orders.", "r²SCAN puts the filled 5f levels of plutonium too high and the empty ones too low, so the real gap may be much wider than r²SCAN's, as it was by 1.5 to 2 eV in our tests of three dioxides.", "r²SCAN can choose the wrong magnetic order, or give one to a crystal that really has none."], "caution": "The crystal's structure or ground state is in some doubt; see the notes after the results.", "values": {"band_gap_eV": 3.08, "gap_type": "indirect", "valence_top_at": "Γ", "conduction_bottom_at": "zone-boundary point k = (0.5, 0, 0.5)", "least_direct_gap_eV": 3.17, "least_direct_gap_at": "zone-boundary point k = (0, 0, 1.5)", "band_gap_with_spin_orbit_eV": null}, "structure": {"cell": {"a": 7.404, "c": 20.869}, "sites": [["Cs", "9d", 0.5, 0, 0.5], ["La", "9e", 0.5, 0, 0], ["Pu", "3a", 0, 0, 0], ["O", "6c", 0, 0, 0.2783], ["O", "18h", 0.1544, 0.8456, 0.0528]], "relaxed_in": "r²SCAN", "starting_structure": "a calculated one from the Alexandria database"}, "ground_state": {"method": "r²SCAN", "program": "dft", "energy_above_hull_meV_per_atom": 19, "band_gap_eV": 1.23, "band_gap_with_spin_orbit_eV": 0.97, "magnetic_order": "ferromagnetic", "kind_of_order_is_decided_in_this_method": false}, "notes_on_the_results": {"notes": ["Both edges belong to the majority spin.", "HSE06 with spin–orbit coupling isn't set up here for magnets. The change that the coupling makes in r²SCAN would leave a gap of 2.81 eV, but what it does to this partly filled shell there needn't hold in HSE06.", "The remaining notes are on the crystal's structure and ground state.", "The ground state's moments on plutonium are the spins alone, without the orbital moments that spin–orbit coupling brings. The real moments on plutonium, and their order, may be quite different, or they may vanish.", "The magnetic order is undecided, since the lowest states are too close to rank with confidence.", "The gap depends on the order: in r²SCAN and on the same k-points, another state, with opposed spins and no net moment, has a gap that is 0.08 eV wider.", "A distortion to a lower symmetry shifts atoms by up to 0.01 Å, which is averaged out in the structure that is given.", "A run with spin–orbit coupling can settle in several states, so it was started both afresh and from the saved density of a run without the coupling. The start from the density gives the values with the coupling, since it ended 46 meV per Pu atom below the fresh start, which had a gap of 1.34 eV. These starts can't rule out a still lower state. Each run that read the density was on the DFT code, and its time includes a repeat of the run that saved it."]}, "run_times": {"this_property": ["HSE06 single point with band energies, 2 runs (15 atoms, 3×3×3 k-mesh, bands at 5 k-points, spin-polarised): 18 to 21 min each on 16 vCPUs (Intel Xeon).", "PBEsol+U single point, 2 runs (15 atoms, 8 k-points, spin-polarised): 22 to 33 s each on 4 vCPUs (Intel Xeon).", "PBEsol+U search for the lowest filling of the orbitals (15 atoms, 8 k-points, spin-polarised, light settings): 74 s on 4 vCPUs (Intel Xeon).", "Together these used 10 vCPU-hours."]}}